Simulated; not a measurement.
{"series": "Selective deposition: each inhibitor on α-cristobalite SiO₂(101) with 4.9 NH₂ per nm²", "what_changes": "the inhibitor", "about": "These values are gathered from the members' own records, and the series may have further members that aren't given here. A pair of members is compared in the methods that have both. The methods disagree on it if two put it in opposite orders, each by more than any stated margin, and it's otherwise too close to tell if one is within that margin. Signs are counted likewise. A percentage is null where the mean size is within the margin. Agreement between methods doesn't show that they're right.", "quantities": [{"quantity": "the whole molecule's adsorption energy, in eV", "methods_and_checks": ["Plane-wave PAW DFT on slabs in the DFT code. Learned potentials proposed the structures, r²SCAN+rVV10 converged them, and any other method is a single point on those. Energies have no zero-point terms. The fastest of the searched reactions is taken for each member, by transition-state theory at 250 °C and 10 Pa, so its sort can change along the series. No rate can exceed the gas's collisions with a site. A star marks what is bound to the surface, and an amorphous face is one small patch, whose sites may not be typical. A product can fall back until its by-product leaves, or until a further step uses it up, which is assumed to take a second. An H atom that splits off an arriving molecule on a metal is assumed not to return. This method's transition states missed our check against measurements: r²SCAN+rVV10 put 18 of 19, mostly of small molecules on silicon and metals, lower against the gas than experiments do, and was off by 0.38 eV on average (76% of their mean size, or 3.7 decades in a rate at 250 °C), and rev-vdW-DF2 by 0.30 eV (59%). A second check judged r²SCAN+rVV10's mean errors by pass marks that we fixed beforehand. Its measurements are mostly of small molecules, and its desorptions mostly of weakly bound ones, near 200 K. The 55 free-energy barriers to desorption from metals were 22% off, mostly too high, which passes, but is no better than guessing one value for all (rev-vdW-DF2 was 30% off, mostly too low, and misses). Without Au and Ag r²SCAN+rVV10's error is 32%, which would miss. The 31 on bare oxides and graphite were 18% off, which passes (rev-vdW-DF2 was 29% off, and misses). The 20 prefactors of desorption were 1.5 decades off, mostly too high, which only just passes, but is no better than guessing one value for all. The 16 free-energy barriers to a first reaction on metals were 26% off, mostly too low, which misses (rev-vdW-DF2 was 26% off, mostly too low, and misses). The 14 free-energy barriers to a layer's decomposition on metals were 51% off, mostly too high, which misses, and is no better than guessing one value for all (rev-vdW-DF2 was 50% off, and misses). The worst was four times too high, in a perfect layer that left its fragments no free site, and 3 more layers gave no value. The 10 chances that a precursor reacts at a collision were 4.2 decades off, too high in 8, which misses, and is no better than guessing one value for all (rev-vdW-DF2 was 4.0 decades off, too high in 8, and misses). About half of those references are our estimates from the dose that saturates a face, whereas the calculation is for its best site. The 12 chances that H₂ or CH₄ reacts at a collision with a metal were 1.6 decades off, too high in 12, which passes (rev-vdW-DF2 was 1.0 decades off, too high in 10, and passes). The 43 full layers' densities were 27% off, which misses. On metals the outcome was right for 42 of 43 molecules that react on heating, and 18 of 27 that leave whole, which misses. Another 5 of its slowest cases hadn't ended. No rate was checked for a precursor of Mo, Ru or Hf, on a native oxide, or for any precursor on a layer. These are calculated steps on ideal slabs, and no forecast of whether or where a film grows, even where the methods agree. A rule that we built on such steps called 22 of 50 published cases of selective deposition rightly (44%), where always saying “no selectivity” gets 25."], "members": [{"member": "SiMe₃(NMe₂) [(dimethylamino)trimethylsilane]", "r²SCAN+rVV10": -0.66, "rev-vdW-DF2": -0.61, "optB88-vdW": -0.82, "HSE06-D3(BJ)": -0.72, "ωB97M-V": -0.68}, {"member": "aniline", "r²SCAN+rVV10": -0.74, "rev-vdW-DF2": -0.65, "optB88-vdW": -0.82, "HSE06-D3(BJ)": -0.78, "ωB97M-V": -0.75}]}, {"quantity": "the energy of the fastest reaction's top, from the reactants, in eV", "methods_and_checks": ["Plane-wave PAW DFT on slabs in the DFT code. Learned potentials proposed the structures, r²SCAN+rVV10 converged them, and any other method is a single point on those. Energies have no zero-point terms. The fastest of the searched reactions is taken for each member, by transition-state theory at 250 °C and 10 Pa, so its sort can change along the series. No rate can exceed the gas's collisions with a site. A star marks what is bound to the surface, and an amorphous face is one small patch, whose sites may not be typical. A product can fall back until its by-product leaves, or until a further step uses it up, which is assumed to take a second. An H atom that splits off an arriving molecule on a metal is assumed not to return. This method's transition states missed our check against measurements: r²SCAN+rVV10 put 18 of 19, mostly of small molecules on silicon and metals, lower against the gas than experiments do, and was off by 0.38 eV on average (76% of their mean size, or 3.7 decades in a rate at 250 °C), and rev-vdW-DF2 by 0.30 eV (59%). A second check judged r²SCAN+rVV10's mean errors by pass marks that we fixed beforehand. Its measurements are mostly of small molecules, and its desorptions mostly of weakly bound ones, near 200 K. The 55 free-energy barriers to desorption from metals were 22% off, mostly too high, which passes, but is no better than guessing one value for all (rev-vdW-DF2 was 30% off, mostly too low, and misses). Without Au and Ag r²SCAN+rVV10's error is 32%, which would miss. The 31 on bare oxides and graphite were 18% off, which passes (rev-vdW-DF2 was 29% off, and misses). The 20 prefactors of desorption were 1.5 decades off, mostly too high, which only just passes, but is no better than guessing one value for all. The 16 free-energy barriers to a first reaction on metals were 26% off, mostly too low, which misses (rev-vdW-DF2 was 26% off, mostly too low, and misses). The 14 free-energy barriers to a layer's decomposition on metals were 51% off, mostly too high, which misses, and is no better than guessing one value for all (rev-vdW-DF2 was 50% off, and misses). The worst was four times too high, in a perfect layer that left its fragments no free site, and 3 more layers gave no value. The 10 chances that a precursor reacts at a collision were 4.2 decades off, too high in 8, which misses, and is no better than guessing one value for all (rev-vdW-DF2 was 4.0 decades off, too high in 8, and misses). About half of those references are our estimates from the dose that saturates a face, whereas the calculation is for its best site. The 12 chances that H₂ or CH₄ reacts at a collision with a metal were 1.6 decades off, too high in 12, which passes (rev-vdW-DF2 was 1.0 decades off, too high in 10, and passes). The 43 full layers' densities were 27% off, which misses. On metals the outcome was right for 42 of 43 molecules that react on heating, and 18 of 27 that leave whole, which misses. Another 5 of its slowest cases hadn't ended. No rate was checked for a precursor of Mo, Ru or Hf, on a native oxide, or for any precursor on a layer. These are calculated steps on ideal slabs, and no forecast of whether or where a film grows, even where the methods agree. A rule that we built on such steps called 22 of 50 published cases of selective deposition rightly (44%), where always saying “no selectivity” gets 25."], "members": [{"member": "SiMe₃(NMe₂) [(dimethylamino)trimethylsilane]", "note": "N–H* + SiMe₃(NMe₂) → N–SiMe₃* + HNMe₂.", "r²SCAN+rVV10": 0.66, "rev-vdW-DF2": 0.67, "optB88-vdW": 0.49, "HSE06-D3(BJ)": 0.64, "ωB97M-V": 0.69}, {"member": "aniline", "note": "NH₂* + aniline → NHPh* + NH₃.", "r²SCAN+rVV10": 0.82, "rev-vdW-DF2": 0.83, "optB88-vdW": 0.71, "HSE06-D3(BJ)": 0.8, "ωB97M-V": 0.97}]}, {"quantity": "the fastest reaction's barrier from the bound molecule, in eV"}, {"quantity": "the fastest reaction's effective free-energy barrier G at 250 °C and 10 Pa, in eV, such that its rate for a site is (kT/h) exp(−G/kT)"}]}